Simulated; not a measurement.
{"formula": "Ba3Cr2TaO9", "space_group": "Ama2", "property": "band gap and magnetic moments under pressure", "method": {"name": "r²SCAN+U (U = 1 eV on Cr), from cells of slightly less and more volume with the shape and atoms relaxed, at 0 K", "program": "dft", "known_error": "In our tests of r²SCAN on nine mostly stiff crystals without moments, the gap's dE/d ln V was on average 1.0 eV from the measured one and its dE/dP 7 meV per GPa, though a soft crystal's error per GPa can be many times that, and those tests say nothing of a magnet's slopes."}, "notes": ["The slopes leave out spin–orbit coupling, which can change them.", "The remaining notes are on the crystal's structure and ground state.", "The crystal's structure is within 0.1 Å of space group P6_3/mmc.", "r²SCAN+U can choose the wrong magnetic order, or give one to a crystal that really has none.", "With a U, an order of the d orbitals can distort a crystal far more than it really does."], "caution": "Some of these results are doubtful; see the notes after them.", "structure": {"cell": {"a": 14.053, "b": 9.918, "c": 5.709}, "sites": [["Ba", "4b", 0.25, 0.0013, 0], ["Ba", "8c", 0.0973, 0.1668, 0.4973], ["Cr", "8c", 0.1584, 0.3341, 0.9995], ["Ta", "4a", 0, 0, 0.9986], ["O", "4b", 0.25, 0.2592, 0.2201], ["O", "4b", 0.25, 0.2621, 0.7822], ["O", "4b", 0.25, 0.4814, 0.997], ["O", "8c", 0.0808, 0.1648, 0.9961], ["O", "8c", 0.0807, 0.4169, 0.2464], ["O", "8c", 0.0808, 0.4177, 0.7435]], "relaxed_in": "r²SCAN+U (U = 1 eV on Cr)", "starting_structure": "a guess, made by putting other elements into another crystal's structure, and relaxing or resizing it with learned potentials"}, "values": {"gap_slope_with_pressure_meV_per_GPa": -3.6, "gap_slope_with_log_volume_eV": 0.54, "least_direct_gap_slope_with_log_volume_eV": 0.53, "log_moment_slope_with_log_volume": 0.36, "hydrostatic_bulk_modulus_GPa": 148}, "ground_state": {"method": "r²SCAN+U", "program": "dft", "energy_above_hull_meV_per_atom": 13, "band_gap_eV": 0.21, "band_gap_with_spin_orbit_eV": 0.21, "magnetic_order": "antiferromagnetic"}, "notes_on_the_results": {"notes": ["With 1% less and more volume (steps of 0.01 in ln V), and the shape and atoms relaxed, in the same magnetic order, the pressure changes by +1.52 and −1.45 GPa, which is a bulk modulus of 148 GPa. Each 1% of volume changes a by 0.29%, b by 0.35% and c by 0.36%.", "The r²SCAN+U gap changes by −5 meV when squeezed and by +6 meV when stretched, so dE/d ln V is 0.54 eV and dE/dP is −3.6 meV per GPa.", "The gap stays direct, so the least direct gap has nearly the same slope.", "The integral of the spin density's size, which is 0.37 μB per atom, changes by −0.36% when squeezed and by +0.36% when stretched, so d ln m/d ln V is 0.36.", "A slope of under 1 eV in the volume is within the method's error, so even its sign is unsure.", "The remaining notes are on the crystal's structure and ground state.", "The crystal's relaxation began in space group P6_3/mmc with 30 atoms in the primitive cell, and didn't keep that symmetry.", "In our tests on oxides of tetravalent or pentavalent Cr, so narrow a gap in r²SCAN with a U was typically a quarter of HSE06's. So it may be several times too narrow, though the only one that we could set against measurement was too wide."]}, "run_times": {"this_property": ["r²SCAN+U relaxation in a fixed cell, 6 runs (30 atoms, 147 k-points, spin-polarised): from 81 s (1 step) to 6.3 min (6 steps) on 16 vCPUs (AMD EPYC), summing to 24 min.", "r²SCAN+U single point with band energies, 3 runs (30 atoms, 147 k-points, bands at 131 k-points, spin-polarised): 2.1 to 2.6 min each on 16 vCPUs (AMD EPYC), summing to 7.0 min.", "Together these used 8.2 vCPU-hours."]}}